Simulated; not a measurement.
{"formula": "Hf2MoC3", "space_group": "P-3m1", "property": "relaxed structure and formation energy", "method": {"name": "r²SCAN", "program": "dft", "known_error": "On alloys and other crystals with few anions or none in our tests, it missed measured formation enthalpies by 0.05 eV per atom and volumes by 1.5% on average. Its competing phases and elements may have used one too. Put on one zero, their energies agreed within 0.13 meV per atom in nine of ten, but about one magnetic run in fifty ended in another state."}, "notes": ["A learned potential took the relaxation's first steps, and DFT finished it. No distortion of lower symmetry was looked for, except any that an order of spins or orbitals brings, so the crystal may be unstable against one.", "The values with spin–orbit coupling rest on a further run, with no atom moved. All the others leave it out.", "The hull is built from a list of measured and predicted phases of these elements, in the same method. Most of those were relaxed by a learned potential and then loosely by DFT, which in a few left the potential's cell as it was.", "In our tests the cohesive energies of 22 transition metals missed by 0.4 eV per atom on average, and a compound carries its elements' errors in proportion.", "The states at the Fermi level are averaged over about 0.1 eV.", "A label such as C1 counts that element's sites, in the structure's order.", "The formation energy is relative to hcp Hf, bcc Mo and graphite."], "values": {"formation_energy_eV_per_atom": -0.71, "energy_above_hull_meV_per_atom": 79, "cohesive_energy_eV_per_atom": 7.58, "band_gap_eV": 0.0, "states_at_fermi_level_per_eV_per_atom": 0.21, "unenhanced_sommerfeld_coefficient_mJ_per_K2_per_mol_of_atoms": 0.5, "density_g_per_cm3": 11.6, "volume_Å3_per_atom": 11.67, "magnetic_order": "none", "formation_energy_with_spin_orbit_eV_per_atom": -0.708, "band_gap_with_spin_orbit_eV": 0.0, "states_at_fermi_level_with_spin_orbit_per_eV_per_atom": 0.21, "dimensions_of_bonding": 3, "is_polar": false, "nearest_neighbours_Å": {"Mo–C": 2.22, "Hf–C": 2.28}, "neighbours": {"Hf": "6 C (3 at 2.28 and 3 at 2.30 Å), 3 Mo at 3.16 Å and 9 Hf (6 at 3.21 and 3 at 3.29 Å) [HfC₆ octahedron]", "Mo": "6 C at 2.22 Å, 6 Hf at 3.16 Å and 6 Mo at 3.21 Å [MoC₆ octahedron]", "C1": "6 Hf at 2.30 Å", "C2": "3 Mo at 2.22 Å and 3 Hf at 2.28 Å"}, "lowest_mixture_of_other_formulas": [{"formula": "HfC", "space_group": "Fm-3m", "share_of_atoms": 0.667, "formation_energy_eV_per_atom": -1.086, "structure_is_from": "the Materials Project"}, {"formula": "MoC", "space_group": "P-6m2", "share_of_atoms": 0.333, "formation_energy_eV_per_atom": -0.159, "structure_is_from": "the Materials Project"}], "energy_above_that_mixture_meV_per_atom": 67}, "structure": {"cell": {"a": 3.212, "c": 7.838}, "sites": [["Hf", "2d", "1/3", "2/3", 0.3266], ["Mo", "1a", 0, 0, 0], ["C", "1b", 0, 0, 0.5], ["C", "2d", "1/3", "2/3", 0.8436]], "relaxed_in": "r²SCAN", "before_relaxation": {"source": "a calculated one from the Open Quantum Materials Database", "space_group": "P-3m1", "cell": {"a": 3.217, "c": 7.851}, "sites": [["Hf", "2d", "1/3", "2/3", 0.3266], ["Mo", "1a", 0, 0, 0], ["C", "1b", 0, 0, 0.5], ["C", "2d", "1/3", "2/3", 0.8433]]}}, "notes_on_the_results": {"notes": ["Through its 6 C, Hf shares edges with 9 Hf and 3 Mo, and corners with 3 Hf (Hf–C–Hf 180°) and 3 Mo. Through its 6 C, Mo shares edges with 6 Hf and 6 Mo, and corners with 6 Hf.", "The crystal lies 79 meV per atom above another structure of this formula, one from our own calculations in space group P6_3/mmc. That structure has a formation energy of −0.788 eV per atom and 11.6 Å³ per atom, and is listed with 12 atoms in its primitive cell. On its own mesh of k-points, that structure's gap is zero in r²SCAN.", "No lower state came from starting with parallel or opposed spins.", "Its electrons could fill whole bands, but these overlap the next by at least 1.33 eV."]}, "run_times": {"relaxation_and_ground_state": ["The learned potential PET-MAD, first guess at the structure, which DFT may not use (6 atoms): 10 s on 4 vCPUs (AMD EPYC).", "r²SCAN single point, 10 runs: from 4 s (6 atoms, 605 k-points, light settings) to 38 s (12 atoms, 288 k-points, spin-polarised, light settings) on 4 vCPUs, summing to 2.4 min.", "r²SCAN relaxation (6 atoms, 576 k-points, 5 steps): 11 s on 4 vCPUs (Intel Xeon 6975P-C).", "r²SCAN single point with band energies (6 atoms, 576 k-points, bands at 323 k-points): 8 s on 4 vCPUs (Intel Xeon 6975P-C).", "r²SCAN single point with density of states (6 atoms, 243 k-points, 1,944-point k-mesh for the density of states): 7 s on 4 vCPUs (Intel Xeon Platinum 8488C).", "r²SCAN+SOC single point with density of states (6 atoms, 243 k-points, 1,944-point k-mesh for the density of states): 17 s on 4 vCPUs (Intel Xeon 6975P-C).", "Together these used 13 vCPU-minutes."]}}